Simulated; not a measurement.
{"formula": "CdCr2Se4", "space_group": "Fd-3m", "property": "the band gap in LAK, TASK, mTASK or HLE17, semilocal stand-ins for a hybrid", "method": {"name": "a meta-GGA made for gaps, starting from the crystal as relaxed in r²SCAN", "program": "VASP 6.6.1", "settings": {"functional": "HLE17"}, "run_in": "HLE17", "in_general": "Each meta-GGA is self-consistent on the ground state's structure and magnetic order, without spin–orbit coupling. In our tests against measured gaps, mean errors for s–p semiconductors and wide-gap insulators were: TASK +0.1 and −0.5 eV, mTASK +0.4 and +0.5, LAK −0.2 and −2.4, HLE17 −0.3 and −1.7, and r²SCAN −0.6 and −2.5. All were low for oxides with empty d shells, and TASK averaged −0.7 in oxides and fluorides. VASP gives the levels, and our own scripts find the band edges. Any check in GPAW calls Libxc through a wrapper of our own for LAK and HLE17, and makes some of its PAW files afresh.", "caveats": ["HLE17's authors scaled its exchange and correlation empirically, partly to match semiconductors' measured band gaps, and this crystal may have been among those used."]}, "structure": {"origin_choice": 2, "cell": {"a": 10.81}, "sites": [["Cd", "8a", 0.125, 0.125, 0.125], ["Cr", "16d", 0.5, 0.5, 0.5], ["Se", "32e", 0.2646, 0.2646, 0.2646]], "relaxed_in": "r²SCAN", "starting_structure": "a measured one from the Crystallography Open Database"}, "values": {"band_gap_in_HLE17_in_eV": 0.36, "excess_of_the_least_direct_gap_over_the_band_gap_in_HLE17_in_eV": 0.37}, "notes_on_the_results": {"notes": ["Band gap in HLE17, by VASP, on the structure and in the magnetic order that r²SCAN gave: 0.36 eV, indirect, from Γ to a point near k = (0.81, 0, 0). Both edges belong to the majority spin. The least direct gap within one spin is 0.73 eV, at a point near k = (0.67, 0, 0). Here k is in the reciprocal axes of the conventional cell.", "Band gap in r²SCAN itself, by our DFT code in the ground state: 0.88 eV, indirect, from Γ to a point near k = (0.86, 0, 0).", "Moments within atomic spheres in HLE17: Cr 3.28 μB (r²SCAN has 2.96), Se 0.21 μB (r²SCAN has 0.10)."]}, "run_times": {"this_calculation": ["VASP, HLE17 ground state and band-edge search, including its r²SCAN start (14 atoms, 4×4×4 k-mesh, spin-polarised): 19 min on 16 vCPUs (AMD EPYC)."]}}